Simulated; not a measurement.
{"material": "AgNbO₃/SrSn₀.₅Ti₀.₅O₃ on AgNbO₃(001)", "family": "junctions of perovskite oxides", "design": {"substrate": "AgNbO3", "face": "001", "first": "AgNbO3", "second": "SrSn0.5Ti0.5O3"}, "junction": "AgNbO₃/SrSn₀.₅Ti₀.₅O₃ on AgNbO₃(001)", "structure": "perovskite", "substrate": "AgNbO₃", "face": "(001)", "method": {"program": "dft", "version": "0.2.0 for most permittivities and relaxations of superlattices", "settings": "PAW at 520 eV. Each layer is relaxed in r²SCAN as a strained bulk crystal. Its band edges are those of a dielectric-dependent hybrid, which is PBE0 with its share of exact exchange set once to the inverse of the layer's electronic permittivity in r²SCAN. r²SCAN adds the shifts from a finer k-mesh and from spin–orbit coupling. The potentials at the atoms of an r²SCAN superlattice line up the two layers, whose middles are held while the interfaces relax, and the barriers are the mean of its two interfaces'."}, "check_against_measurements": {"summary": "The barrier for holes was compared with five measured junctions (Schafranek et al., 2011; Treske et al., 2015; Baniecki et al., 2017; Kim et al., 2019; Hoffmann et al., 2026), which are too few for a verdict. Two of the five are photoemission values that their authors think 0.3 and 0.4 eV too small, and two more junctions were left out since laboratories disagree. Its mean error was 0.58 eV in a value, more than the measured values' mean size of 0.34 eV, and 0.43 eV in a change between two junctions, which beats predicting no change (0.73 eV) only through one of the five. Two barriers calculated as 1.1 eV were measured as 0.16 and 0.30 eV, and one calculated as −0.54 eV as 0.15 eV. HSE06, which hadn't been chosen beforehand, did better on the same five, with 0.37 eV in a value and 0.16 eV in a change. The barrier for electrons did worse than predicting no change, with a mean error of 1.2 eV on six junctions, whose values were derived from valence offsets and gaps, or from tunnelling fits that their authors call underestimates (Kim et al., 2017 and 2019; Cho et al., 2021). Alloys and the gaps are unchecked.", "properties": {"barrier for holes": {"bar": "missed, with too few cases, an error in a change of 0.43 eV, against a bar of 0.35 and 0.73 for predicting no change, and an error in a value of 0.58 eV, against a bar of 0.17", "least_change_taken_as_resolved": "0.75 eV"}}, "failed": {"barrier for electrons": "an error in a change of 0.83 eV, against a bar of 0.13 and 0.27 for predicting no change"}}, "warnings": "An alloy is one small ordered cell, the interfaces are undoped, and the atoms don't vibrate. Whether a layer could be grown, or would relax its strain, separate or take another structure, is untested. Each bulk layer keeps a centre of inversion, so a ferroelectric is calculated unpolarised. The superlattice's free planes can polarise. In five junctions with a titanate, barring their moves in the plane changed the r²SCAN line-up by up to 0.05 eV. Relaxed in the DFT code's r²SCAN, eleven alloys' lattice constants lay from 0.1% below to 0.8% above the interpolated ones, so an alloy's strains can be out by that much. Two B cations in equal amounts are in rock-salt order, whose gap may be far from a random alloy's. The layers share an AO plane at one interface and a BO₂ plane at the other, and the barriers are the mean of the two. Those planes leave no charge even where the cations' valences differ, so any electron gas is left out.", "definitions": "The barrier for electrons is the second layer's conduction edge less the first's, and that for holes is the first's valence edge less the second's. Of the four methods, the last is the result, and the only one that the check against measurements speaks of. The substrate only sets the lattice in the plane. Strain is positive under tension, against a lattice that in an alloy is interpolated linearly between calculated ones.", "barriers_from_the_first_layer_into_the_second_eV": {"r²SCAN": {"electrons": 1.545, "holes": 0.574}, "HSE06": {"electrons": 1.721, "holes": 0.517}, "dielectric-dependent hybrid": {"electrons": 1.895, "holes": 1.038}, "that hybrid with spin–orbit coupling": {"electrons": 1.894, "holes": 1.103}}, "calculated_alignment": "straddling (type I)", "layers": [{"material": "AgNbO₃", "is_an_ordered_model_of_an_alloy": false, "strains_along_the_cell_vectors_in_the_plane_percent": [0.0, 0.0], "principal_strains_in_the_plane_percent": [-0.0, -0.0], "strain_along_the_growth_percent": 0.13, "mean_bonds_A": {"Nb–O": 1.994}, "mean_B_O_B_angles_degrees": {"in the plane": 159.8, "across the plane": 162.0}, "electronic_permittivity_r2scan": 7.18, "share_of_exact_exchange": 0.139, "orbitals_of_the_edges_r2scan": {"valence": {"O 2p": 0.429, "Ag 4d": 0.57}, "conduction": {"Nb 4d": 0.999}}, "gap_eV": {"r²SCAN": 1.54, "HSE06": 2.551, "dielectric-dependent hybrid": 2.328, "that hybrid with spin–orbit coupling": 2.263}, "structure_before_relaxing_A": {"symbols": ["O", "O", "O", "O", "O", "O", "O", "O", "O", "O", "O", "O", "Nb", "Nb", "Nb", "Nb", "Ag", "Ag", "Ag", "Ag"], "cell": [[5.555, 0.0, 0.0], [0.0, 5.555, 0.0], [0.0, 0.0, 7.856]], "positions": [[1.249875, 1.527625, -0.196399], [4.027375, 1.249875, 0.196399], [1.527625, 4.305125, -0.196399], [4.305125, 4.027375, 0.196399], [0.277752, 0.0, 1.964], [2.499748, 2.7775, 1.964], [1.249875, 1.527625, 4.124399], [4.027375, 1.249875, 3.731601], [1.527625, 4.305125, 4.124399], [4.305125, 4.027375, 3.731601], [-0.277752, 0.0, 5.892], [3.055252, 2.7775, 5.892], [0.0, 0.0, 0.0], [2.7775, 2.7775, 0.0], [0.0, 0.0, 3.928], [2.7775, 2.7775, 3.928], [2.7775, 0.0, 1.964], [0.0, 2.7775, 1.964], [2.7775, 0.0, 5.892], [0.0, 2.7775, 5.892]]}, "structure_after_relaxing_A": {"symbols": ["O", "O", "O", "O", "O", "O", "O", "O", "O", "O", "O", "O", "Nb", "Nb", "Nb", "Nb", "Ag", "Ag", "Ag", "Ag"], "cell": [[5.555, 0.0, 0.0], [0.0, 5.555, 0.0], [0.0, 0.0, 7.865881]], "positions": [[1.192891, 1.581412, 7.648283], [3.970391, 1.196088, 0.217598], [1.584609, 4.358912, 7.648283], [4.362109, 3.973588, 0.217598], [0.306231, 0.05318, 1.96647], [2.471269, 2.83068, 1.96647], [1.192891, 1.581412, 4.150538], [3.970391, 1.196088, 3.715343], [1.584609, 4.358912, 4.150538], [4.362109, 3.973588, 3.715343], [5.248769, -0.05318, 5.899411], [3.083731, 2.72432, 5.899411], [0.0, -0.0, 0.0], [2.7775, 2.7775, 0.0], [0.0, -0.0, 3.932941], [2.7775, 2.7775, 3.932941], [2.779173, -0.045873, 1.96647], [-0.001673, 2.731627, 1.96647], [2.775827, 0.045873, 5.899411], [0.001673, 2.823373, 5.899411]]}}, {"material": "SrSn₀.₅Ti₀.₅O₃", "is_an_ordered_model_of_an_alloy": true, "strains_along_the_cell_vectors_in_the_plane_percent": [-1.21, -1.21], "principal_strains_in_the_plane_percent": [-1.21, -1.21], "strain_along_the_growth_percent": 1.49, "mean_bonds_A": {"Sn–O": 2.044, "Ti–O": 1.955}, "mean_B_O_B_angles_degrees": {"in the plane": 161.3, "across the plane": 180.0}, "electronic_permittivity_r2scan": 4.53, "share_of_exact_exchange": 0.221, "orbitals_of_the_edges_r2scan": {"valence": {"O 2p": 0.998}, "conduction": {"O 2s": 0.097, "O 2p": 0.072, "Sn 5s": 0.183, "Ti 3d": 0.642}}, "gap_eV": {"r²SCAN": 3.659, "HSE06": 4.789, "dielectric-dependent hybrid": 5.261, "that hybrid with spin–orbit coupling": 5.26}, "structure_before_relaxing_A": {"symbols": ["O", "O", "O", "O", "O", "O", "O", "O", "O", "O", "O", "O", "Sn", "Ti", "Ti", "Sn", "Sr", "Sr", "Sr", "Sr"], "cell": [[5.555, 0.0, 0.0], [0.0, 5.555, 0.0], [0.0, 0.0, 8.01127]], "positions": [[1.249875, 1.527625, -0.20026], [4.027375, 1.249875, 0.20026], [1.527625, 4.305125, -0.20026], [4.305125, 4.027375, 0.20026], [0.277781, 0.0, 2.002818], [2.499719, 2.7775, 2.002818], [1.527625, 1.249875, 4.205895], [4.305125, 1.527625, 3.805376], [1.249875, 4.027375, 4.205895], [4.027375, 4.305125, 3.805376], [-0.277781, 0.0, 6.008453], [3.055281, 2.7775, 6.008453], [0.0, 0.0, 0.0], [2.7775, 2.7775, 0.0], [0.0, 0.0, 4.005635], [2.7775, 2.7775, 4.005635], [2.7775, 0.0, 2.002818], [0.0, 2.7775, 2.002818], [2.7775, 0.0, 6.008453], [0.0, 2.7775, 6.008453]]}, "structure_after_relaxing_A": {"symbols": ["O", "O", "O", "O", "O", "O", "O", "O", "O", "O", "O", "O", "Sn", "Ti", "Ti", "Sn", "Sr", "Sr", "Sr", "Sr"], "cell": [[5.555, 0.0, 0.0], [0.0, 5.555, 0.0], [9.5e-05, -0.0001, 8.071296]], "positions": [[1.192263, 1.650333, 8.071042], [3.90457, 1.192174, -0.000514], [1.650525, 4.362726, 8.07181], [4.362832, 3.904567, 0.000255], [-0.000113, 0.000505, 2.060769], [2.77766, 2.776945, 1.97488], [1.585379, 1.127017, 4.035903], [4.427978, 1.585276, 4.036162], [1.127117, 3.969625, 4.035135], [3.969716, 4.427883, 4.035394], [5.555208, -0.000605, 6.010528], [2.777434, 2.777955, 6.096417], [-0.0, 0.0, -0.0], [2.7775, 2.7775, -0.0], [4.7e-05, -5e-05, 4.035648], [2.777547, 2.77745, 4.035648], [2.777387, 6.5e-05, 2.017826], [0.000161, 2.777385, 2.017822], [2.777708, -0.000165, 6.05347], [-6.6e-05, 2.777515, 6.053474]]}}], "superlattice": {"thicknesses_A": {"AgNbO₃": 21.6, "SrSn₀.₅Ti₀.₅O₃": 26.2}, "atoms_held": [1, 3, 6, 8, 11, 14, 17, 20, 23, 26, 29, 31, 34, 36, 39, 42, 45, 48, 51, 53, 56, 59, 63, 66, 70, 73, 76, 79, 82, 85, 89, 92, 95, 98, 102, 105, 108, 111, 115, 118], "structure_before_relaxing_A": {"symbols": ["O", "O", "O", "O", "O", "O", "O", "O", "O", "O", "O", "O", "O", "O", "O", "O", "O", "O", "O", "O", "O", "O", "O", "O", "O", "O", "O", "O", "O", "O", "O", "O", "O", "Nb", "Nb", "Nb", "Nb", "Nb", "Nb", "Nb", "Nb", "Nb", "Nb", "Nb", "Ag", "Ag", "Ag", "Ag", "Ag", "Ag", "Ag", "Ag", "Ag", "Ag", "Ag", "O", "O", "O", "O", "O", "O", "O", "O", "O", "O", "O", "O", "O", "O", "O", "O", "O", "O", "O", "O", "O", "O", "O", "O", "O", "O", "O", "O", "O", "O", "O", "O", "O", "O", "O", "O", "O", "O", "O", "Sn", "Sn", "Sn", "Ti", "Ti", "Ti", "Ti", "Ti", "Ti", "Ti", "Sn", "Sn", "Sn", "Sr", "Sr", "Sr", "Sr", "Sr", "Sr", "Sr", "Sr", "Sr", "Sr", "Sr", "Sr", "Sr"], "cell": [[5.555, 0.0, 0.0], [0.0, 5.555, 0.0], [0.000309, -0.000325, 47.862885]], "positions": [[1.1932, 1.581087, 47.645287], [1.192891, 1.581412, 7.648283], [1.192891, 1.581412, 15.514164], [3.970391, 1.196088, 8.083479], [3.970391, 1.196088, 15.94936], [1.584918, 4.358587, 47.645287], [1.584609, 4.358912, 7.648283], [1.584609, 4.358912, 15.514164], [4.362109, 3.973588, 8.083479], [4.362109, 3.973588, 15.94936], [0.306231, 0.05318, 1.96647], [0.306231, 0.05318, 9.832351], [0.306231, 0.05318, 17.698232], [2.471269, 2.83068, 1.96647], [2.471269, 2.83068, 9.832351], [2.471269, 2.83068, 17.698232], [1.192891, 1.581412, 4.150538], [1.192891, 1.581412, 12.016419], [1.192891, 1.581412, 19.8823], [3.970391, 1.196088, 3.715343], [3.970391, 1.196088, 11.581224], [3.970391, 1.196088, 19.447105], [1.584609, 4.358912, 4.150538], [1.584609, 4.358912, 12.016419], [1.584609, 4.358912, 19.8823], [4.362109, 3.973588, 3.715343], [4.362109, 3.973588, 11.581224], [4.362109, 3.973588, 19.447105], [5.248769, 5.50182, 5.899411], [5.248769, 5.50182, 13.765292], [3.083731, 2.72432, 5.899411], [3.083731, 2.72432, 13.765292], [3.083731, 2.72432, 21.631173], [0.0, 0.0, -0.0], [5.555, 0.0, 7.865881], [5.555, 0.0, 15.731762], [2.7775, 2.7775, 7.865881], [2.7775, 2.7775, 15.731762], [5.555, 0.0, 3.932941], [5.555, 0.0, 11.798822], [5.555, 0.0, 19.664703], [2.7775, 2.7775, 3.932941], [2.7775, 2.7775, 11.798822], [2.7775, 2.7775, 19.664703], [2.779173, 5.509127, 1.96647], [2.779173, 5.509127, 9.832351], [2.779173, 5.509127, 17.698232], [5.553327, 2.731627, 1.96647], [5.553327, 2.731627, 9.832351], [5.553327, 2.731627, 17.698232], [2.775827, 0.045873, 5.899411], [2.775827, 0.045873, 13.765292], [0.001673, 2.823373, 5.899411], [0.001673, 2.823373, 13.765292], [0.001673, 2.823373, 21.631173], [1.192192, 1.650408, 23.648742], [1.192287, 1.650308, 31.720038], [1.192382, 1.650208, 39.791335], [3.904594, 1.192149, 23.648482], [3.904689, 1.192049, 31.719778], [3.904784, 1.191949, 39.791074], [3.904879, 1.191849, 47.86237], [1.650454, 4.362801, 23.64951], [1.650549, 4.362701, 31.720806], [1.650644, 4.362601, 39.792102], [4.362856, 3.904542, 23.649252], [4.362951, 3.904442, 31.720548], [4.363046, 3.904342, 39.791844], [4.362832, 3.904567, 0.000255], [5.554911, 0.00048, 25.709766], [5.555006, 0.00038, 33.781062], [5.555101, 0.00028, 41.852357], [2.777684, 2.77692, 25.623876], [2.777779, 2.77682, 33.695172], [2.777874, 2.77672, 41.766468], [1.585403, 1.126992, 27.684899], [1.585498, 1.126892, 35.756196], [1.585593, 1.126792, 43.827492], [4.428002, 1.585251, 27.685158], [4.428097, 1.585151, 35.756454], [4.428192, 1.585051, 43.82775], [1.127141, 3.9696, 27.684132], [1.127236, 3.9695, 35.755428], [1.127331, 3.9694, 43.826723], [3.96974, 4.427858, 27.684391], [3.969835, 4.427758, 35.755686], [3.96993, 4.427658, 43.826982], [5.555137, 5.55447, 21.588228], [0.000232, 5.55437, 29.659524], [0.000327, 5.55427, 37.730821], [0.000422, 5.55417, 45.802116], [2.777458, 2.77793, 29.745413], [2.777553, 2.77783, 37.81671], [2.777648, 2.77773, 45.888006], [5.555024, -2.5e-05, 23.648996], [5.555119, -0.000125, 31.720292], [5.555214, -0.000225, 39.791588], [2.777524, 2.777475, 23.648996], [2.777619, 2.777375, 31.720292], [2.777714, 2.777275, 39.791588], [2.7775, 2.7775, -0.0], [5.555071, -7.5e-05, 27.684644], [5.555166, -0.000175, 35.75594], [5.555261, -0.000275, 43.827237], [2.777571, 2.777425, 27.684644], [2.777666, 2.777325, 35.75594], [2.777761, 2.777225, 43.827237], [2.777411, 4e-05, 25.666822], [2.777506, -6e-05, 33.738118], [2.777601, -0.00016, 41.809414], [0.000185, 2.77736, 25.666818], [0.00028, 2.77726, 33.738114], [0.000375, 2.77716, 41.80941], [2.777637, -9e-05, 21.63117], [2.777732, -0.00019, 29.702466], [2.777827, 5.55471, 37.773762], [2.777922, 5.55461, 45.845058], [5.554958, 2.77749, 29.70247], [5.555053, 2.77739, 37.773767], [5.555148, 2.77729, 45.845062]]}, "structure_after_relaxing_A": {"symbols": ["O", "O", "O", "O", "O", "O", "O", "O", "O", "O", "O", "O", "O", "O", "O", "O", "O", "O", "O", "O", "O", "O", "O", "O", "O", "O", "O", "O", "O", "O", "O", "O", "O", "Nb", "Nb", "Nb", "Nb", "Nb", "Nb", "Nb", "Nb", "Nb", "Nb", "Nb", "Ag", "Ag", "Ag", "Ag", "Ag", "Ag", "Ag", "Ag", "Ag", "Ag", "Ag", "O", "O", "O", "O", "O", "O", "O", "O", "O", "O", "O", "O", "O", "O", "O", "O", "O", "O", "O", "O", "O", "O", "O", "O", "O", "O", "O", "O", "O", "O", "O", "O", "O", "O", "O", "O", "O", "O", "O", "Sn", "Sn", "Sn", "Ti", "Ti", "Ti", "Ti", "Ti", "Ti", "Ti", "Sn", "Sn", "Sn", "Sr", "Sr", "Sr", "Sr", "Sr", "Sr", "Sr", "Sr", "Sr", "Sr", "Sr", "Sr", "Sr"], "cell": [[5.555, 0.0, 0.0], [0.0, 5.555, 0.0], [0.000309, -0.000325, 47.862885]], "positions": [[1.274675, 1.474432, 47.653737], [1.192891, 1.581412, 7.648283], [1.150794, 1.616322, 15.487279], [3.970391, 1.196088, 8.083479], [3.935407, 1.156854, 15.912254], [1.492945, 4.235496, 47.631779], [1.584609, 4.358912, 7.648283], [1.625437, 4.398991, 15.558833], [4.362109, 3.973588, 8.083479], [4.40129, 3.943297, 15.968756], [0.251103, 0.007501, 1.967466], [0.306231, 0.05318, 9.832351], [0.253818, 0.173337, 17.690264], [2.534786, 2.825489, 1.942416], [2.471269, 2.83068, 9.832351], [2.499244, 2.759646, 17.695942], [1.156401, 1.616008, 4.104479], [1.192891, 1.581412, 12.016419], [1.209811, 1.592285, 19.972834], [3.931519, 1.108119, 3.714961], [3.970391, 1.196088, 11.581224], [3.926716, 1.150969, 19.611452], [1.636162, 4.385668, 4.123022], [1.584609, 4.358912, 12.016419], [1.658178, 4.447912, 19.745282], [4.429846, 3.898298, 3.723677], [4.362109, 3.973588, 11.581224], [4.403255, 3.944396, 19.404836], [5.256505, 5.488867, 5.895426], [5.248769, 5.50182, 13.765292], [3.059545, 2.711651, 5.892833], [3.083731, 2.72432, 13.765292], [3.0071, 2.906631, 21.622032], [0.013301, 0.064124, 0.043059], [5.555, -0.0, 7.865881], [5.570212, -0.160328, 15.718213], [2.7775, 2.7775, 7.865881], [2.736402, 2.608676, 15.743202], [5.733628, 0.014307, 3.982498], [5.555, -0.0, 11.798822], [5.43433, -0.03856, 19.619668], [2.965882, 2.723977, 3.867908], [2.7775, 2.7775, 11.798822], [2.644633, 2.807729, 19.717394], [2.832563, 5.476792, 1.890537], [2.779173, 5.509127, 9.832351], [2.779584, 5.482225, 17.677846], [5.636326, 2.808292, 1.878229], [5.553327, 2.731627, 9.832351], [5.512853, 2.651052, 17.709773], [2.821476, 0.008837, 5.909629], [2.775827, 0.045873, 13.765292], [0.041185, 2.842238, 5.899456], [0.001673, 2.823373, 13.765292], [-0.078657, 2.792983, 21.793419], [1.243221, 1.605475, 23.447765], [1.192287, 1.650308, 31.720038], [1.188539, 1.657686, 39.783331], [3.919228, 1.250623, 23.71928], [3.904689, 1.192049, 31.719778], [3.905728, 1.197981, 39.816916], [4.013199, 1.210298, 47.913857], [1.591363, 4.343287, 23.675201], [1.650549, 4.362701, 31.720806], [1.654483, 4.37037, 39.780274], [4.238556, 4.017895, 23.899151], [4.362951, 3.904442, 31.720548], [4.361181, 3.909095, 39.813315], [4.290401, 3.985692, 0.02964], [5.660475, 0.109576, 25.714361], [5.555006, 0.00038, 33.781062], [5.614614, -0.006342, 41.863315], [2.626645, 2.68173, 25.630392], [2.777779, 2.77682, 33.695172], [2.723263, 2.782787, 41.781346], [1.578894, 1.128395, 27.785896], [1.585498, 1.126892, 35.756196], [1.5681, 1.147627, 43.903881], [4.40955, 1.577171, 27.671761], [4.428097, 1.585151, 35.756454], [4.425504, 1.585434, 43.77797], [1.126111, 3.974199, 27.686792], [1.127236, 3.9695, 35.755428], [1.142252, 3.99518, 43.910514], [3.980916, 4.406391, 27.595238], [3.969835, 4.427758, 35.755686], [3.976855, 4.430841, 43.788627], [5.365764, 5.377452, 21.590032], [-0.049327, 5.528266, 29.658866], [0.000327, 5.55427, 37.730821], [-0.133513, 5.552089, 45.844722], [2.801423, 2.809939, 29.747653], [2.777553, 2.77783, 37.81671], [2.923266, 2.746333, 45.899657], [5.526833, 0.014638, 23.646956], [5.555119, -0.000125, 31.720292], [5.555763, 0.004384, 39.798164], [2.771426, 2.811633, 23.699172], [2.777619, 2.777375, 31.720292], [2.769544, 2.783912, 39.798556], [2.781069, 2.85643, 0.021217], [5.566417, 0.010103, 27.678344], [5.555166, -0.000175, 35.75594], [5.541514, 0.012355, 43.843013], [2.767735, 2.774214, 27.691331], [2.777666, 2.777325, 35.75594], [2.780815, 2.785997, 43.848121], [2.765822, 0.007307, 25.677218], [2.777506, -6e-05, 33.738118], [2.76633, 0.015874, 41.823344], [-0.001015, 2.774867, 25.657739], [0.00028, 2.77726, 33.738114], [0.006796, 2.795229, 41.821648], [2.695681, 0.09101, 21.754313], [2.797304, -0.018352, 29.707411], [2.777827, 5.55471, 37.773762], [2.78701, 5.584162, 45.869427], [5.553475, 2.773212, 29.69913], [5.555053, 2.77739, 37.773767], [5.547743, 2.811098, 45.866684]]}}, "run_times": ["r²SCAN relaxation of a strained layer in the DFT code, 4 runs (20 atoms): 25 to 59 s each on 16 vCPUs (AMD EPYC, Intel Xeon).", "r²SCAN bands and permittivity of a strained layer in the DFT code, 2 runs (20 atoms): 60 to 225 s each on 16 vCPUs (AMD EPYC, Intel Xeon).", "r²SCAN, HSE06, dielectric-dependent hybrid and spin–orbit levels of a strained layer in the DFT code, 2 runs (20 atoms): 115 to 241 s each on 16 vCPUs (AMD EPYC, Intel Xeon).", "r²SCAN relaxation of the superlattice (120 atoms): 288 s on 16 vCPUs (AMD EPYC)."]}